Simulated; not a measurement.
{"formula": "MoMn5", "space_group": "F-43m", "property": "magnetic ground state among collinear orders", "method": {"name": "r²SCAN", "program": "dft", "known_error": "On metals of V to Ni other than oxides and halides in our tests, it told rightly whether a magnet has a net moment or is an antiferromagnet in 82 of 96, made strong magnets' net moments 14% too large on average, and gave moments to 13 of 22 that have no magnetic order. Its competing phases and elements may have used any of our builds. Put on one zero, their energies agreed within 0.13 meV per atom in nine of ten, but about one magnetic run in fifty ended in another state."}, "notes": ["The moments are spins alone, and a site's is that within a sphere whose radius is about 0.4 of its atom's shortest bond.", "A label such as Mn1 counts that element's sites, in the structure's order.", "Plain r²SCAN's moments in the antiferromagnetic metals that we tested were about right where the measured ones are large, but 1 to 2 μB too high where those are about 2 μB or less. Plain r²SCAN also gives moments, small or large, to many metals that have no magnetic order.", "r²SCAN's large moments on Mn made several metals' volumes over 5% too large in our tests."], "caution": "Some of these results are doubtful; see the notes after them.", "values": {"magnetic_order": "antiferromagnetic", "kind_of_order_is_decided_in_this_method": true, "net_moment_μB_per_formula_unit": 0.0, "site_moments_μB": {"Mn1": [3.71, -3.71], "Mn2": [2.35, -2.35]}, "list_of_orders": [{"order": "the ground state's order (spins opposed in 2/3 of the Mn2–Mn2 pairs at 2.35 Å and none at 2.39 Å)", "energy_meV_per_magnetic_atom": -118}, {"order": "spins opposed in half of the Mn2–Mn2 pairs at 2.35 Å and none at 2.39 Å", "energy_meV_per_magnetic_atom": -87}, {"order": "spins opposed in 2/3 of the Mn2–Mn2 pairs at 2.35 Å and 2/3 at 2.39 Å", "energy_meV_per_magnetic_atom": -76}, {"order": "spins opposed in half of the Mn2–Mn2 pairs at 2.35 Å and half at 2.39 Å", "energy_meV_per_magnetic_atom": -64}, {"order": "parallel spins on Mn1 and Mn2 with Mo opposed (1.7 to 3.7 μB on Mn)", "energy_meV_per_magnetic_atom": 0}]}, "structure": {"cell": {"a": 6.781}, "sites": [["Mo", "4a", 0, 0, 0], ["Mn", "4c", 0.25, 0.25, 0.25], ["Mn", "16e", 0.6232, 0.6232, 0.6232]], "relaxed_in": "r²SCAN", "starting_structure": "a calculated one from the Alexandria database"}, "ground_state": {"method": "r²SCAN", "program": "dft", "energy_above_hull_meV_per_atom": 145}, "notes_on_the_results": {"notes": ["By their coarse meshes of k-points, the list's energies can be several meV off.", "Spins are opposed in 2/3 of the Mn2–Mn2 pairs at 2.36 Å and in none at 2.43 Å.", "This is the lowest state found from 17 collinear starts. The list's distances and energies, per Mn, are from rougher runs with fewer k-points, on the structure relaxed from parallel spins. With the two compared states relaxed and with the full k-points, this state lies 140 meV per Mn below the state whose large Mn spins are parallel. The list leaves out further states, from −51 up.", "In its magnetic order, a distortion strains the crystal by up to 1.2% and shifts atoms by up to 0.04 Å, which is averaged out in the structure that is given."]}}